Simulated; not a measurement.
{"formula": "Sr2PtAu3In4", "space_group": "P-4m2", "property": "Mössbauer parameters", "of": {"nucleus": "197Au"}, "method": {"name": "r²SCAN", "program": "dft", "known_error": "Those of linear gold(I) were 11 to 38% too small, and those of square-planar gold(III) up to 1.9 mm/s off, most of all where the measured one is near zero."}, "notes": ["Spin–orbit coupling is left out, which can move the gradients at and beside Pt, Au and In. In our tests it moved some heavy elements' by next to nothing, and Bi's in Bi₂Se₃ by over half.", "The line was fitted to shifts from −1.47 to +2.45 mm/s, so one outside that range may be further off."], "caution": "Some of these results are doubtful; see the notes after them.", "values": {"sites": {"Au1": {"isomer_shift_mm_per_s": null, "quadrupole_splitting_mm_per_s": 0.93, "Vzz_1e21_V_per_m2": 8.79, "asymmetry": 0, "Vzz_axis": "along c"}, "Au2": {"isomer_shift_mm_per_s": null, "quadrupole_splitting_mm_per_s": -0.22, "Vzz_1e21_V_per_m2": -2.1, "asymmetry": 0.18, "Vzz_axis": "along c (towards a neighbouring In)"}}}, "structure": {"cell": {"a": 4.719, "c": 11.083}, "sites": [["Sr", "2g", 0, 0.5, 0.2366], ["Pt", "1a", 0, 0, 0], ["Au", "1b", 0.5, 0.5, 0], ["Au", "2g", 0, 0.5, 0.6367], ["In", "1c", 0.5, 0.5, 0.5], ["In", "1d", 0, 0, 0.5], ["In", "2g", 0, 0.5, 0.8812]], "relaxed_in": "r²SCAN", "starting_structure": "a calculated one from the Alexandria database"}, "ground_state": {"method": "r²SCAN", "program": "dft", "energy_above_hull_meV_per_atom": 41, "magnetic_order": "none"}, "notes_on_the_results": {"notes": ["The parameters are for atoms at rest. Velocities are for the γ ray of 77.3 keV. The splitting has the sign of eQVzz, for the ground level's tabulated quadrupole moment Q of +547 mb (Stone, IAEA, INDC(NDS)-0833, 2021). A site's number counts its element's sites in the structure's order.", "At Au1 the isomer shift comes out as +3.66 mm/s.", "At Au2 the isomer shift comes out as +4.20 mm/s.", "At Au2, a coarser mesh of k-points changes the quadrupole splitting by 0.02 mm/s.", "By Löwdin's projections in the DFT code, Au1's d orbitals hold 9.65 electrons, and dxy + dx²−y² − (dxz + dyz)/2 − dz² is −0.01, with z along the axis of Vzz; Au2's d orbitals hold 9.64 electrons, and dxy + dx²−y² − (dxz + dyz)/2 − dz² is −0.01, with z along the axis of Vzz. These counts move charge from anions to cations, so they compare only between sites with like neighbours, and to about 0.03 electron. A positive imbalance makes Vzz more positive, but uneven p orbitals, which aren't counted, often outweigh it.", "The isomer shift is against a source in Pt, from the density at the nucleus by a straight line that is fitted to the measured shifts of 12 sites. It misses those by nearly a fifth of their range, so the shift isn't given as a value."]}, "run_times": {"this_property": ["r²SCAN single point with electric field gradients (10 atoms, 1,620 k-points): 2.8 min on 4 vCPUs (Intel Xeon).", "r²SCAN single point with electric field gradients on a coarser k-mesh as a check (10 atoms, 768 k-points): 56 s on 4 vCPUs (Intel Xeon).", "r²SCAN single point (10 atoms, 384 k-points): 39 s on 4 vCPUs (AMD EPYC).", "Together these used 18 vCPU-minutes."]}}